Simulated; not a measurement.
{"formula": "YSbSe3", "space_group": "P2_1/m", "property": "point defect", "of": {"defect": "Sb on Y's site"}, "method": {"name": "HSE06 supercell at one k-point, with the atoms held where r²SCAN+rVV10 left them after a search in PBEsol, and corrected for its size", "program": "VASP 6.6.1, with our DFT code for the band gap and the permittivities, and pydefect 0.10.1 for the correction"}, "notes": ["Charges from +2 to 0 were calculated, in a supercell of 50 atoms whose images lie 10.9 Å apart. There, at one mean-value k-point, away from Γ, VASP relaxed ten defect structures with PBEsol, and then, with r²SCAN+rVV10, the best at each charge that the defect held. A relaxation stops, often at its first step in the second functional, once it is predicted to gain under 4 meV more in the first or 8 meV in the second, and that gain is counted. One that runs out of steps may have up to 50 meV left. The size correction (after Kumagai and Oba) uses a static permittivity of 8 to 28 by axis.", "Only the nearest neighbours are listed, so longer bonds may be left out.", "The remaining notes are on the crystal's structure and ground state.", "Without spin–orbit coupling, a narrow gap in r²SCAN+rVV10 of a compound of Sb, Te, Hg or Tl can be too wide as well as too narrow."], "caution": "Some of these results are doubtful; see the notes after them.", "values": {"host_band_gap_eV": 1.33, "stable_charges": [0], "further_charges_may_be_stable": true, "transition_levels": []}, "structure": {"cell": {"a": 7.237, "b": 4.044, "c": 9.69, "beta": 90.37}, "sites": [["Y", "2e", 0.0745, 0.25, 0.1839], ["Sb", "2e", 0.4128, 0.25, 0.7979], ["Se", "2e", 0.1, 0.25, 0.6569], ["Se", "2e", 0.4211, 0.25, 0.3424], ["Se", "2e", 0.7718, 0.25, 0.9921]], "relaxed_in": "r²SCAN+rVV10", "starting_structure": "a calculated one from the Alexandria database"}, "ground_state": {"method": "r²SCAN+rVV10", "program": "our DFT code", "energy_above_hull_meV_per_atom": 30, "magnetic_order": "none"}, "notes_on_the_results": {"notes": ["VASP then ran HSE06 on one of the defect's structures and on the perfect cell, with the atoms held. Those are the states that were stable in r²SCAN or might become so, and the hybrid hasn't tested any other charge. The valence-band top is the perfect cell's highest level, moved by r²SCAN's step from its k-point to the true top, and the gap of 1.3 eV is HSE06's by our DFT code. These values leave out spin–orbit coupling, which narrows the ground state's gap by 0.05 eV.", "The defect is neutral at every Fermi level, with no level found in the gap. No positive state was found to be stable in the gap. No negative state was found to be stable in the gap.", "Counting from the valence-band top, the study from r²SCAN+rVV10's energies, in the same gap, has no level in the gap.", "At a charge of 0, it has 6 Se at 2.78 to 2.99 Å, where Y had 6 Se at 2.84 to 2.93 Å.", "No run was made at a negative charge, since the search stops where PBEsol shows no level of the defect's own for more electrons, so such a state isn't ruled out."], "on_the_method": {"known_error": "This sort of defect wasn't checked systematically, but donors' levels deeper than 0.1 eV were 0.3 eV from measured ones on average, and anion vacancies' 0.5 eV."}}, "run_times": {"this_property": ["Our DFT code, r²SCAN single point, 2 runs (10 atoms): 13 s (36 k-points) and 20 s (140 k-points) on 4 vCPUs (AMD EPYC).", "Our DFT code, r²SCAN single point with band energies (10 atoms, 36 k-points, bands at 86 k-points): 12 s on 16 vCPUs (AMD EPYC).", "Our DFT code, r²SCAN single point with band energies, 2 runs (10 atoms, 36 k-points): 12 s (bands at 22 k-points) and 22 s (bands at 29 k-points) on 4 vCPUs (AMD EPYC).", "Our DFT code, HSE06 single point with band energies (10 atoms, 72 k-points, bands at 3 k-points): 4.0 min on 16 vCPUs (Intel Xeon).", "Our DFT code, r²SCAN single point with band energies (10 atoms, 72 k-points, bands at 4 k-points): 11 s on 4 vCPUs (Intel Xeon 6975P-C).", "Our DFT code, r²SCAN DFPT Γ-point phonons, permittivity and Born charges with their ground state (10 atoms, 96 k-points, further k-points of its own for the field's response): 68 s on 16 vCPUs (AMD EPYC).", "pydefect, finite-size charge corrections, 5 runs: 2 s each on 4 vCPUs (AMD EPYC), summing to 10 s.", "Its runs, timed or not, include those on the perfect crystal, and the semilocal search for the defect's structures."]}}